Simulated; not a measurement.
{"formula": "Sr2MgMoO6", "space_group": "I4/m", "property": "point defect", "of": {"defect": "Li on Sr's site"}, "method": {"name": "DD-RSH-CAM supercell at one k-point, with the atoms held where r²SCAN left them after a search in PBEsol, and corrected for its size", "program": "VASP 6.6.1, with our DFT code for the band gap and the permittivities, and pydefect 0.10.1 for the correction", "known_error": "Four deep acceptors' levels were 0.4 to 1.2 eV deeper than measured."}, "notes": ["Charges from +3 to −1 were calculated, in a supercell of 60 atoms whose images lie 9.6 Å apart. There, at one mean-value k-point, away from Γ, VASP relaxed 16 defect structures with PBEsol, and then, with r²SCAN, the best at each charge that the defect held. A relaxation stops, often at its first step in the second functional, once it is predicted to gain under 4 meV more in the first or 8 meV in the second, and that gain is counted. One that runs out of steps may have up to 50 meV left. The size correction (after Kumagai and Oba) uses a static permittivity of 21 to 25 by axis.", "VASP then ran DD-RSH-CAM on four of the defect's structures and on the perfect cell, with the atoms held. Those are the states that were stable in r²SCAN or might become so, and the hybrid hasn't tested any other charge. The valence-band top is the perfect cell's highest level, moved by r²SCAN's step from its k-point to the true top, and the gap of 4.6 eV is DD-RSH-CAM's by our DFT code. DD-RSH-CAM's share of exact exchange falls from 100% at short range to 23% at long range, which is the inverse of the crystal's electronic permittivity, and is half way between at 0.3 Å. Where a band edge is made of d levels whose shell isn't full, DD-RSH-CAM's gap can be far too wide: by 1 to 3 eV in the monoxides from MnO to NiO (Liu et al., 2020, J. Phys.: Condens. Matter 32, 015502). In our tests it is 0.7 eV too wide in TiO₂, whose shell is empty, and in LiCoO₂, whose cobalt has no moment, it is 6.5 eV where HSE06 gives 4.2.", "Only the nearest neighbours are listed, so longer bonds may be left out.", "The remaining notes are on the crystal's structure and ground state.", "A measured crystal that otherwise matches it is reported with a distortion to a lower symmetry, which the calculated one lacks.", "The gap in r²SCAN is typically 20 to 30% too narrow, by our tests."], "caution": "Some of these results are doubtful; see the notes after them.", "values": {"host_band_gap_eV": 4.64, "stable_charges": null, "transition_levels": [{"charges": "+2/-1", "above_valence_band_eV": null, "below_conduction_band_eV": null}]}, "structure": {"cell": {"a": 5.559, "c": 7.96}, "sites": [["Sr", "4d", 0, 0.5, 0.25], ["Mg", "2a", 0, 0, 0], ["Mo", "2b", 0, 0, 0.5], ["O", "4e", 0, 0, 0.259], ["O", "8h", 0.2239, 0.2946, 0]], "relaxed_in": "r²SCAN", "starting_structure": "a calculated one from the Materials Project"}, "ground_state": {"method": "r²SCAN", "program": "our DFT code", "energy_above_hull_meV_per_atom": 0, "magnetic_order": "none"}, "notes_on_the_results": {"notes": ["The study in r²SCAN has these doubts. The closed shell at a charge of +1 came out unstable beside a stable open one, from whose structure it wasn't started. So a lower form or spin of it may have been missed, and its energy and levels aren't settled. The hybrid ran only on its structures, so a level beside a charge of +1 isn't settled here either.", "As the Fermi level rises through the gap, the defect's charge seems to go from +2 to −1. (+2/−1) isn't settled, and came out 1.93 eV above the valence-band top and 2.71 eV below the conduction-band bottom. It takes more than one electron at once (negative U), and there the charge +1 lies 0.11 eV higher and 0 lies 0.13 eV higher.", "Counting from the valence-band top, the study from r²SCAN's energies, in HSE06's gap of 3.5 eV, has (+2/−1) at 0.95 eV. That puts (+2/−1) 2.59 eV below HSE06's conduction-band bottom. Not all of that study's levels are settled.", "At a charge of −1, it has 6 O at 1.97 to 2.89 Å, where Sr had 12 O at 2.61 to 3.00 Å (of which 6 O are now 3.07 to 3.62 Å away), and lies 0.8 Å off the site. At a charge of +2, with one unpaired electron and 89% of the atoms' spin on two O, it has 6 O at 2.00 to 2.93 Å, where Sr had 12 O at 2.61 to 3.00 Å (of which 6 O are now 3.05 to 3.63 Å away), and lies 0.7 Å off the site, and one O atom has moved 1.5 Å towards the defect's site, and two O have formed a bond of 1.37 Å.", "At a charge of +2, DD-RSH-CAM leaves a force of 3.6 eV/Å, net of any in the perfect cell, on an atom, so that state might gain up to some tenths of an eV by relaxing."]}, "run_times": {"this_property": ["Our DFT code, r²SCAN DFPT permittivity and Born charges with their ground state (10 atoms, 5×5×5 k-mesh, further k-points of its own for the field's response): 8 s on 16 vCPUs (AMD EPYC).", "Our DFT code, RPA@r²SCAN dielectric matrix at one q-point with its ground state (10 atoms, 4 k-points, 1,104 empty bands, 150 eV screening cutoff): 11 s on 16 vCPUs (AMD EPYC).", "Our DFT code, DD-RSH-CAM single point (10 atoms, 4×4×4 k-mesh): 18 s on 16 vCPUs (AMD EPYC).", "Our DFT code, DD-RSH-CAM's screened stand-in single point with band energies (10 atoms, 4×4×4 k-mesh, bands at 3 k-points): 34 s on 16 vCPUs (AMD EPYC).", "Our DFT code, r²SCAN single point (10 atoms, 4×4×4 k-mesh): 7 s on 4 vCPUs (AMD EPYC).", "Our DFT code, HSE06 single point with band energies (10 atoms, 4×4×4 k-mesh, bands at 3 k-points): 27 s on 16 vCPUs (AMD EPYC).", "Our DFT code, r²SCAN single point with band energies (10 atoms, 6×6×6 k-mesh, bands at 4 k-points): 8 s on 4 vCPUs (AMD EPYC).", "Our DFT code, r²SCAN DFPT Γ-point phonons, permittivity and Born charges with their ground state (10 atoms, 5×5×5 k-mesh, further k-points of its own for the field's response): 13 s on 16 vCPUs (AMD EPYC).", "pydefect, finite-size charge corrections, 30 runs: 1 to 5 s each on 4 vCPUs, summing to 77 s.", "Its runs, timed or not, include those on the perfect crystal, and the semilocal search for the defect's structures."]}}